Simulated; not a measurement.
{"material": "amorphous Zr₀.₇Al₀.₃O₁.₃₅N₀.₃₄ on GaN", "family": "amorphous insulators on GaN and silicon carbide", "design": {"channel": "GaN", "host": "Zr", "guest": "Al", "share": 0.3, "nitrogen": 0.2}, "what": "one cell of amorphous Zr₀.₇Al₀.₃O₁.₃₅N₀.₃₄", "formula": "Al12Zr28N14O53", "method": "Quenched from the melt with the learned potential PET-MAD, which also gave the vibrations, and relaxed with its cell in r²SCAN (our DFT code). The gap with vibrations is from one snapshot, so its difference from the gap at rest is noisy. A gap is at Γ. It passes over one filled level for every 20 anions, and up to as many empty ones that are spread over fewer than ten atoms. The optical permittivity is from r²SCAN in VASP.", "check_against_measurements": {"summary": "Barriers for holes were compared with 18 photoemission values from three groups, mostly of simple oxides on GaN. A change of insulator within one group's values was 0.63 eV off, against 1.03 eV for predicting no change, but among the metal oxides alone it was hardly better than predicting no change. Barriers for electrons failed the same check (1.6 eV off, no better than no change), and oxynitrides, the interface's own dipole and the other properties are unchecked.", "properties": {"barrier for holes": {"bar": "missed, with an error in a change of 0.63 eV, where 0.5 was allowed and predicting no change gives 1.03", "least_change_taken_as_resolved": "0.65 eV"}}, "failed": {"barrier for electrons": "an error in a change of 1.63 eV, against a bar of 0.50 and 1.60 for predicting no change"}}, "known_limit": "Against 12 measured cases on GaN and SiC, ten of this method's conduction edges were within about 0.8 eV, as often high as low. MgO's was about 3 eV too low, and that of an oxide of Al and Ti 1.5 eV too high. So a change in the barrier for electrons between insulators was no better than predicting none.", "caveats": ["By our own rule, a cell is partly crystallised if its cations' strongest Bragg peak is over half a perfect crystal's. Glassy ones have 0.15 to 0.4 of it, and some lie between.", "The hybrid's gaps of these glasses can miss those of real films by about 2 eV either way. Silica's is 9.9 eV against a measured 8.9 (Afanas'ev and Stesmans, 2000), and MgO's barriers on GaN are 2.3 eV for holes and 0.1 for electrons, against a measured 1.2 and 2.8 (Supardan and colleagues, 2019)."], "quench_ps": 13.8, "partly_crystallised": false, "density_g_cm3": 4.966, "optical_permittivity_zz": 4.803, "gap_ev": {"r2scan": 3.496, "hse06": 4.376, "dielectric_dependent_pbe0": 4.784, "dielectric_dependent_pbe0_with_vibrations": 4.381}, "cations": {"Al": {"anions_around": 4.75, "median_bond_angstrom": 1.858}, "Zr": {"anions_around": 6.5, "median_bond_angstrom": 2.155}}, "largest_force_left_ev_angstrom": 0.018, "structure_from_learned_potential": {"lattice_angstrom": [[11.01, 0.0, 0.0], [0.0, 11.01, 0.0], [0.0, 0.0, 11.01]], "sites_fractional": [["Zr", 0.8331, 0.8097, 0.804], ["Al", 0.4235, 0.9979, 0.5007], ["Zr", 0.747, 0.6379, 0.4283], ["O", 0.4113, 0.3614, 0.3912], ["Al", 0.1677, 0.8668, 0.3575], ["O", 0.948, 0.9751, 0.8765], ["Al", 0.7936, 0.4903, 0.1816], ["Zr", 0.5853, 0.3912, 0.4254], ["O", 0.0597, 0.0583, 0.6221], ["N", 0.0658, 0.5221, 0.8317], ["O", 0.163, 0.1847, 0.2128], ["Zr", 0.3674, 0.7439, 0.0231], ["Zr", 0.6878, 0.249, 0.9206], ["O", 0.7392, 0.8647, 0.0113], ["O", 0.7114, 0.6786, 0.7567], ["O", 0.8821, 0.2744, 0.6188], ["O", 0.4118, 0.7048, 0.6286], ["N", 0.3356, 0.8573, 0.4298], ["Al", 0.1931, 0.1432, 0.5841], ["Zr", 0.6866, 0.4873, 0.713], ["Al", 0.353, 0.0196, 0.7992], ["Zr", 0.2948, 0.2283, 0.3294], ["O", 0.1691, 0.2762, 0.5002], ["O", 0.8098, 0.0534, 0.4589], ["Zr", 0.8523, 0.0405, 0.0407], ["N", 0.4015, 0.8704, 0.8783], ["O", 0.3279, 0.6096, 0.8573], ["Al", 0.2011, 0.2279, 0.8675], ["Zr", 0.9181, 0.1368, 0.7423], ["O", 0.7218, 0.165, 0.7487], ["O", 0.0406, 0.4888, 0.5301], ["Zr", 0.527, 0.7375, 0.7885], ["N", 0.8704, 0.1939, 0.9253], ["N", 0.3622, 0.5315, 0.0853], ["O", 0.5866, 0.3224, 0.0688], ["O", 0.0607, 0.2465, 0.7905], ["Zr", 0.5661, 0.9551, 0.9601], ["O", 0.6504, 0.2502, 0.335], ["Zr", 0.6688, 0.7249, 0.1237], ["Zr", 0.2464, 0.8014, 0.6163], ["O", 0.5807, 0.5813, 0.4832], ["O", 0.1921, 0.4054, 0.3051], ["O", 0.8078, 0.531, 0.5794], ["N", 0.1001, 0.5329, 0.1209], ["Zr", 0.4479, 0.2785, 0.7054], ["Zr", 0.6837, 0.9289, 0.3767], ["O", 0.8331, 0.955, 0.6748], ["O", 0.1461, 0.8235, 0.7762], ["N", 0.7709, 0.4725, 0.3485], ["O", 0.9442, 0.7422, 0.9413], ["Zr", 0.119, 0.92, 0.9359], ["O", 0.3796, 0.7354, 0.2257], ["O", 0.7808, 0.423, 0.8524], ["O", 0.9426, 0.2651, 0.3459], ["O", 0.9609, 0.7059, 0.7092], ["O", 0.5057, 0.1285, 0.5832], ["O", 0.651, 0.5381, 0.118], ["N", 0.0276, 0.9912, 0.353], ["O", 0.2292, 0.0672, 0.9114], ["O", 0.7613, 0.0289, 0.2353], ["Zr", 0.5843, 0.1707, 0.1905], ["O", 0.1038, 0.8168, 0.5041], ["O", 0.5081, 0.0044, 0.3321], ["Zr", 0.2308, 0.4476, 0.5021], ["Zr", 0.2498, 0.577, 0.2327], ["Zr", 0.0463, 0.3335, 0.1838], ["N", 0.1737, 0.7413, 0.9991], ["O", 0.2857, 0.1676, 0.7202], ["O", 0.2384, 0.9522, 0.2264], ["O", 0.1197, 0.3155, 0.0034], ["O", 0.48, 0.9012, 0.1121], ["O", 0.558, 0.3539, 0.8346], ["Al", 0.0424, 0.5705, 0.668], ["Zr", 0.9545, 0.9329, 0.5156], ["Zr", 0.4544, 0.7113, 0.4144], ["Zr", 0.9003, 0.3785, 0.4823], ["O", 0.5017, 0.0889, 0.8224], ["N", 0.6253, 0.7554, 0.3086], ["O", 0.6075, 0.3558, 0.5997], ["O", 0.4096, 0.1811, 0.1985], ["N", 0.5471, 0.687, 0.974], ["N", 0.8893, 0.3898, 0.0951], ["O", 0.8237, 0.8076, 0.4516], ["O", 0.5207, 0.5533, 0.7621], ["O", 0.6428, 0.8918, 0.7954], ["Zr", 0.5169, 0.4869, 0.9906], ["Al", 0.8922, 0.1066, 0.3197], ["Al", 0.3926, 0.9099, 0.253], ["Zr", 0.2162, 0.4872, 0.9589], ["N", 0.3517, 0.4147, 0.6345], ["O", 0.8412, 0.6558, 0.1761], ["O", 0.9549, 0.1346, 0.162], ["O", 0.0269, 0.927, 0.0981], ["N", 0.6647, 0.098, 0.0285], ["O", 0.5756, 0.9058, 0.5336], ["Al", 0.3574, 0.5623, 0.7054], ["Al", 0.0941, 0.0381, 0.2056], ["O", 0.2964, 0.0972, 0.4622], ["O", 0.2021, 0.6101, 0.6367], ["Al", 0.0721, 0.6908, 0.8541], ["Zr", 0.023, 0.7039, 0.1226], ["Zr", 0.9506, 0.3708, 0.9189], ["Zr", 0.6373, 0.0315, 0.6692], ["O", 0.1288, 0.7296, 0.2721], ["O", 0.3154, 0.3431, 0.8823], ["O", 0.3198, 0.5888, 0.4092], ["O", 0.3447, 0.9545, 0.6506]]}, "structure_after_r2scan": {"lattice_angstrom": [[10.922, 0.15, 0.516], [0.15, 10.83, 0.165], [0.516, 0.165, 11.115]], "sites_fractional": [["Zr", 0.8324, 0.8155, 0.813], ["Al", 0.451, 0.0367, 0.5201], ["Zr", 0.7478, 0.6204, 0.414], ["O", 0.372, 0.3499, 0.3863], ["Al", 0.1633, 0.8513, 0.3336], ["O", 0.9341, 0.9743, 0.8683], ["Al", 0.7984, 0.5078, 0.1728], ["Zr", 0.5261, 0.3628, 0.4766], ["O", 0.0659, 0.0374, 0.6267], ["N", 0.0749, 0.5398, 0.8328], ["O", 0.1607, 0.1849, 0.197], ["Zr", 0.3517, 0.7937, 0.056], ["Zr", 0.7114, 0.2788, 0.9634], ["O", 0.7362, 0.8736, 0.0113], ["O", 0.7259, 0.6574, 0.8113], ["O", 0.8563, 0.2426, 0.5939], ["O", 0.4112, 0.7031, 0.5655], ["N", 0.3309, 0.8526, 0.386], ["Al", 0.1883, 0.1389, 0.5959], ["Zr", 0.6952, 0.4926, 0.7253], ["Al", 0.3461, 0.0144, 0.7968], ["Zr", 0.2559, 0.2238, 0.3359], ["O", 0.1443, 0.2699, 0.5094], ["O", 0.8194, 0.0466, 0.4605], ["Zr", 0.8479, 0.0369, 0.0476], ["N", 0.4086, 0.8819, 0.8944], ["O", 0.3356, 0.596, 0.8295], ["Al", 0.1864, 0.2168, 0.8579], ["Zr", 0.9129, 0.1351, 0.756], ["O", 0.7072, 0.1521, 0.7844], ["O", 0.0375, 0.4914, 0.5646], ["Zr", 0.5356, 0.7369, 0.8219], ["N", 0.8801, 0.1873, 0.9356], ["N", 0.3346, 0.4638, 0.0987], ["O", 0.5882, 0.3258, 0.1202], ["O", 0.0582, 0.2549, 0.7716], ["Zr", 0.5689, 0.9915, 0.9436], ["O", 0.6364, 0.2492, 0.3728], ["Zr", 0.6477, 0.7455, 0.1278], ["Zr", 0.2616, 0.816, 0.5753], ["O", 0.5724, 0.5382, 0.4333], ["O", 0.1412, 0.3959, 0.3192], ["O", 0.7931, 0.5173, 0.5634], ["N", 0.0819, 0.5156, 0.1134], ["Zr", 0.4513, 0.2831, 0.7478], ["Zr", 0.6898, 0.9201, 0.3946], ["O", 0.8344, 0.9741, 0.6736], ["O", 0.1819, 0.825, 0.7584], ["N", 0.8539, 0.4892, 0.3274], ["O", 0.9597, 0.7552, 0.9302], ["Zr", 0.0975, 0.8987, 0.9131], ["O", 0.3878, 0.6707, 0.2073], ["O", 0.8135, 0.3903, 0.8142], ["O", 0.936, 0.2509, 0.3445], ["O", 0.9469, 0.741, 0.6751], ["O", 0.5023, 0.1768, 0.5842], ["O", 0.641, 0.5525, 0.1603], ["N", 0.0367, 0.9798, 0.3419], ["O", 0.2027, 0.0546, 0.9024], ["O", 0.7591, 0.0329, 0.2484], ["Zr", 0.5875, 0.1645, 0.2248], ["O", 0.1077, 0.8021, 0.4883], ["O", 0.5201, 0.0124, 0.359], ["Zr", 0.2241, 0.442, 0.5195], ["Zr", 0.2236, 0.5514, 0.2358], ["Zr", 0.0177, 0.3265, 0.1791], ["N", 0.1898, 0.7322, 0.9864], ["O", 0.2814, 0.1643, 0.717], ["O", 0.2491, 0.9354, 0.1842], ["O", 0.1087, 0.3056, 0.9908], ["O", 0.4961, 0.9064, 0.1288], ["O", 0.5684, 0.3979, 0.8834], ["Al", 0.0397, 0.6033, 0.6765], ["Zr", 0.9544, 0.9126, 0.527], ["Zr", 0.444, 0.6894, 0.3755], ["Zr", 0.9234, 0.3795, 0.476], ["O", 0.4655, 0.1128, 0.8423], ["N", 0.623, 0.7607, 0.3189], ["O", 0.6154, 0.346, 0.6405], ["O", 0.4003, 0.1363, 0.2272], ["N", 0.5234, 0.6834, 0.9969], ["N", 0.8566, 0.3869, 0.0705], ["O", 0.8193, 0.7912, 0.456], ["O", 0.54, 0.5925, 0.7043], ["O", 0.6463, 0.8852, 0.8094], ["Zr", 0.5128, 0.4881, 0.0518], ["Al", 0.9016, 0.0936, 0.3194], ["Al", 0.3963, 0.9668, 0.2614], ["Zr", 0.2209, 0.4701, 0.9661], ["N", 0.3724, 0.4145, 0.621], ["O", 0.8316, 0.6731, 0.1488], ["O", 0.9558, 0.1308, 0.1587], ["O", 0.0249, 0.9212, 0.0898], ["N", 0.6612, 0.111, 0.0479], ["O", 0.6053, 0.9708, 0.5555], ["Al", 0.3841, 0.5733, 0.6717], ["Al", 0.0997, 0.031, 0.1832], ["O", 0.3003, 0.0968, 0.4716], ["O", 0.2073, 0.6263, 0.6446], ["Al", 0.19, 0.673, 0.8239], ["Zr", 0.018, 0.6974, 0.1005], ["Zr", 0.9653, 0.3893, 0.9012], ["Zr", 0.6973, 0.1291, 0.6065], ["O", 0.123, 0.7206, 0.247], ["O", 0.3072, 0.3261, 0.8707], ["O", 0.281, 0.5788, 0.4066], ["O", 0.367, 0.9515, 0.645]]}, "run_times": ["r²SCAN and HSE06 on the channel's crystal in our DFT code (4 atoms): 11 s on 16 vCPUs (Intel Xeon).", "melt, quench and vibrations of the glass with PET-MAD, 6 runs (107 atoms): 2,417 to 2,640 s each on 4 vCPUs (AMD EPYC).", "r²SCAN relaxation of the glass in our DFT code, 6 runs (107 atoms): 113 to 660 s each on 16 vCPUs (AMD EPYC, Intel Xeon).", "levels of the glass in our DFT code, once with HSE06 and twice with dielectric-dependent PBE0, 6 runs (107 atoms): 195 to 396 s each on 16 vCPUs (AMD EPYC).", "melt and quench of the insulator on the channel with PET-MAD, 10 runs (291 atoms): 698 to 1,657 s each on 16 vCPUs (AMD EPYC, Intel Xeon).", "r²SCAN relaxation of the stack in our DFT code, 10 runs (381 atoms): 311 to 2,048 s each on 16 vCPUs (AMD EPYC, Intel Xeon)."]}